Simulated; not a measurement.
{"step": "Ti(CH3CH(CH3)O)4* → Ti(CH3CH(CH2)O)(CH3CH(CH3)O)3* + H*", "face": "C54-TiSi₂(131)", "about": "Part of a network of reactions for the thermal atomic layer deposition of TiSi2 on itself. The slab was cut from the crystal at rev-vdW-DF2's lattice (a = 4.805, b = 8.267, c = 8.541 Å), and is 7.5 Å thick, with its lowest 50% of atoms held and Si and Ti outermost. In rev-vdW-DF2 its surface energy is 10% above that of the lowest face that was tried, (111), at chemical potentials midway between those of the film's equilibria with its two neighbouring solids. In rev-vdW-DF2's tests of this slab with Cl, CO and an adatom, a finer k-mesh than the energies' moved an energy of adsorption by up to 0.01 eV (0.8%), a wider cell (where the site was the same) by 0.008 eV (0.5%), and more held layers by 0.01 eV (0.7%), where the percentages are of those energies' mean size. By rev-vdW-DF2's static energies this ending would take up more Si even at the film's Si-poor limit, so a lone fragment here binds to a face that would probably be partly covered. The film is taken to be this form of the crystal, though it may grow in another, or be amorphous.", "method": "Plane-wave PAW DFT in our DFT code. rev-vdW-DF2 made the structures and vibrations, from starts that learned potentials proposed, and r²SCAN+rVV10, optB88-vdW and RPBE are single points on those structures. optB88-vdW is close kin to rev-vdW-DF2, so their agreement shows little, and RPBE has no dispersion, so it binds large fragments too weakly. A star marks what is adsorbed. Each fragment is alone in its cell on a clean face, where a film that grows is crowded and rough. Energies are electronic, with no zero-point energy unless they say so. The slab is Ti40Si80, with its lowest 60 atoms held, in a cell of 1.84 nm² by 27.5 Å, with a dipole correction. Its k-mesh is 2×2 shifted for structures and 3×3 for energies, which are extrapolated from a Gaussian smearing of 0.2 eV. Each energy had a search for lower electronic states. rev-vdW-DF2's also tested for a magnet, and the other methods have spin only where it found one. Wavenumbers are with the slab held still, so by the reduced mass the stretch of a bond to one of its atoms is too low, by up to about half where that atom is much the lighter. Reactants and products are each at their lowest found, and apart, from runs that aren't among those timed here. For a metal complex that any cycle doses, a whole silane, H2, O2, O3 and N2O, that is only among the forms in which it lands from the gas. Free molecules and solids were relaxed in rev-vdW-DF2 too, in cells and meshes of their own, and each method has one cutoff for them and the slab. Atoms count as bonded within 1.22 times the sum of their covalent radii plus 0.1 Å, and hollows of different stacking aren't told apart.", "search": "The learned potential PET-MAD began 18 scans and 40 guesses with the bonds half made, and refined the lowest, which it also tried at 24 other places. Another learned potential climbed from 32 copies of the lowest tops. DFT tried 3 of the lowest paths, and a lower one may exist. Moves between sites and conformers are taken to be faster than the step. One calculator jumped between all these structures, which is the likely cause of any warning on its trajectory's energy.", "known_errors": ["Against 15 barriers of small molecules on Ru, Rh, Ir and NiAl, derived from measurements (three are those of functionals that match molecular beams, one of them RPBE), the mean absolute error was 0.41 eV (46% of the mean size) in rev-vdW-DF2, 0.50 (55%) in r²SCAN+rVV10, 0.35 (39%) in optB88-vdW and 0.16 (18%) in RPBE. On average rev-vdW-DF2 put the 7 from the gas 0.56 eV (77%) too low, the 5 splittings on the surface 0.29 eV (31%) too low and the 3 recombinations 0.28 eV (22%) too high. In rev-vdW-DF2, 29 differences between them of over 0.2 eV (0.87 on average) were 58% off, and 86% had the right sign. So rev-vdW-DF2 missed our pass mark (0.2 eV and 25%, with differences under 50% off and 85% right in sign). RPBE met it. Trends between faces are barely tested. No measured case had a halogen, a precursor or a large ligand, or was on Mo or a silicide.", "In all 26 whole reactions that were checked against tabulated enthalpies (of metal halides, carbonyls and RuO₄), all four methods put the way from the gaseous precursor to the film too far uphill, by a mean 1.6 to 1.9 eV a molecule (47% to 57% of the mean size). Their spread doesn't show this error, and how it's shared among the steps is unknown.", "A random 162 steps were searched again on PET-MAD alone, about three times as hard and from another seed. In rev-vdW-DF2 its top was over 0.1 eV lower (about 14% of a typical barrier) in 24, and that much higher in 11. Only 10 of the lower ones were converged saddles that lead to the products, and those were at most 0.5 eV lower.", "As a test of the program alone, VASP made r²SCAN+rVV10 single points on the same structures for 1099 steps of smaller fragments without spin. Its barriers differed from our DFT code's by a mean 0.004 eV (0.6% of their mean size), and by at most 0.03."], "outcome": "The top is a saddle that was converged on DFT's forces, with a negative curvature along its mode. DFT relaxations from its two sides gave the structures before and after it. Those could stop at 0.05 eV/Å, so either may be a shelf and no true minimum.", "top_above_the_reactants_eV": {"rev-vdW-DF2": 1.36, "r²SCAN+rVV10": 1.42, "optB88-vdW": 1.48, "RPBE": 1.8, "range": "0.44 eV, 29% of their mean size (0.12 eV without RPBE)"}, "top_above_the_free_molecule_eV": {"rev-vdW-DF2": -2.38, "r²SCAN+rVV10": -2.58, "optB88-vdW": -2.53, "RPBE": 0.75, "range": "3.33 eV, 162% of their mean size (0.20 eV without RPBE)", "signs": "differ, but only by RPBE's"}, "reaction_energy_eV": {"rev-vdW-DF2": 0.16, "r²SCAN+rVV10": 0.14, "optB88-vdW": 0.27, "RPBE": 0.59, "range": "0.45 eV, 155% of their mean size (0.13 eV without RPBE)", "signs": "agree"}, "rates": {"about": "By transition-state theory, at kT/h over the highest in free energy of the top and the two sides, with no tunnelling, diffusion or count of equivalent paths. Where two fragments meet, a constant is per site, and is to be multiplied by both coverages. The adsorbate's atoms vibrate harmonically on a rigid slab, with imaginary modes and those under 50 cm⁻¹ raised to that, which understates the entropy of what is loosely bound.", "°C": [200, 300, 400], "forward": {"rev-vdW-DF2_zero_point_change_to_the_top_eV": -0.18, "rev-vdW-DF2_prefactor_over_the_top_at_300_°C_per_s": "7.9e+11", "log10_rate_constant_per_s": {"rev-vdW-DF2": [-0.8, 1.5, 3.1], "r²SCAN+rVV10": [-1.4, 0.9, 2.6], "optB88-vdW": [-2.0, 0.4, 2.2], "RPBE": [-5.5, -2.4, -0.2], "range": [4.7, 3.9, 3.3], "range_without_RPBE": [1.2, 1.1, 0.9]}}, "backward": {"rev-vdW-DF2_zero_point_change_to_the_top_eV": -0.05, "rev-vdW-DF2_prefactor_over_the_top_at_300_°C_per_s": "3.4e+13", "log10_rate_constant_per_s": {"rev-vdW-DF2": [1.2, 3.5, 5.0], "r²SCAN+rVV10": [0.3, 2.7, 4.4], "optB88-vdW": [1.1, 3.4, 5.0], "RPBE": [1.0, 3.3, 4.9], "range": [0.9, 0.8, 0.6], "range_without_RPBE": [0.9, 0.8, 0.6]}}, "from_the_gas": {"about": "Of an ideal gas that is trapped at every collision, and then either leaves or takes this step, on 15 sites a nm².", "collisions_per_site_and_s_at_10_Pa": [4800.0, 4400.0, 4000.0], "log10_chance_per_collision": {"rev-vdW-DF2": [0.0, 0.0, 0.0], "r²SCAN+rVV10": [0.0, 0.0, 0.0], "optB88-vdW": [0.0, 0.0, 0.0], "RPBE": [-16.5, -15.2, -14.3], "range": [16.5, 15.2, 14.3], "range_without_RPBE": [0.0, 0.0, 0.0]}}}, "in_rev-vdW-DF2": {"apart": {"Ti(CH3CH(CH3)O)4*": "Ti to 1 Si and 2 Ti; O to 1 Ti (×2)", "Ti(CH3CH(CH2)O)(CH3CH(CH3)O)3*": "Ti to 3 Si and 2 Ti; C to 1 Si and 1 Ti; H to 1 Ti; O to 1 Si; O to 1 Ti (×2)", "H*": "H to 2 Ti"}, "along_the_path": {"before": {"eV_against_the_top_on_the_structures_mesh": -1.36, "parting_C35–H37_Å": 1.1, "bonded": "Ti to 1 Si and 2 Ti; O to 1 Ti (×2)"}, "top": {"eV_against_the_top_on_the_structures_mesh": 0.0, "parting_C35–H37_Å": 1.66, "bonded": "Ti to 2 Si and 2 Ti; O to 1 Ti (×2); C to 1 Ti; H to 1 Si and 1 Ti"}, "after": {"eV_against_the_top_on_the_structures_mesh": -0.77, "parting_C35–H37_Å": 2.85, "bonded": "Ti to 3 Si and 2 Ti; O to 1 Ti (×2); C to 1 Si and 1 Ti; H to 1 Si and 1 Ti"}}, "at_the_top": {"bonds_to_the_slab_Å": {"Ti1–Si(s)": [2.69, 3.03], "Ti1–Ti(s)": [3.06, 3.11], "O23–Ti(s)": [1.93], "O34–Ti(s)": [1.89], "C35–Ti(s)": [2.52], "H37–Si(s)": [1.8], "H37–Ti(s)": [1.82]}, "own_bonds_Å": {"C2–C6": 1.53, "C6–C8": 1.52, "Ti1–O12": 1.82, "C6–O12": 1.42, "C13–C17": 1.52, "C17–C19": 1.52, "Ti1–O23": 2.08, "C17–O23": 1.46, "C24–C28": 1.52, "C28–C30": 1.52, "Ti1–O34": 2.23, "C28–O34": 1.45, "C35–C39": 1.53, "C39–C41": 1.53, "Ti1–O45": 1.83, "C39–O45": 1.41}, "bader_charge_e": -0.98, "bader_charges_e": {"Ti1": 1.91, "C2": 0.03, "C6": 0.53, "C8": 0.02, "O12": -1.09, "C13": 0.02, "C17": 0.46, "C19": 0.02, "O23": -1.14, "C24": 0.02, "C28": 0.48, "C30": 0.02, "O34": -1.14, "C35": -0.27, "C39": 0.54, "C41": 0.03, "O45": -1.08}, "work_function_eV": {"clean": 4.37, "with_it": 3.85}, "d_band_centre_of_the_bonded_atoms_when_clean_eV": 1.04, "largest_move_of_a_slab_atom_Å": 0.3, "wavenumbers_cm-1": "859i 41 49 58 60 66 75 84 93 98 107 114 115 129 139 150 150 166 181 191 198 218 220 223 228 233 238 257 265 271 283 315 337 365 382 408 423 426 433 435 441 458 471 493 505 560 579 632 778 812 824 843 849 893 897 900 901 906 910 911 913 938 977 983 1017 1083 1085 1087 1101 1105 1107 1111 1112 1146 1148 1148 1152 1285 1301 1301 1302 1304 1314 1324 1325 1339 1339 1342 1344 1358 1358 1358 1372 1414 1420 1421 1422 1424 1426 1430 1433 1434 1437 1438 1446 1449 1454 1555 2843 2890 2912 2916 2923 2929 2929 2930 2933 2936 2938 2944 2950 2991 2995 3000 3002 3003 3004 3006 3011 3013 3017 3031 3033 3043 3045", "structure_Å": "Ti1 0.00 0.00 1.92; C2 -2.69 0.71 5.05; H3 -2.12 0.03 5.71; H4 -3.72 0.77 5.42; H5 -2.24 1.71 5.12; C6 -2.67 0.19 3.62; H7 -3.24 0.88 2.96; C8 -3.29 -1.20 3.51; H9 -2.79 -1.90 4.21; H10 -4.36 -1.16 3.77; H11 -3.20 -1.59 2.49; O12 -1.33 0.17 3.15; C13 -0.81 -3.99 3.27; H14 -0.55 -4.73 2.49; H15 -1.84 -3.67 3.11; H16 -0.74 -4.48 4.25; C17 0.16 -2.82 3.21; H18 -0.08 -2.10 4.01; C19 1.61 -3.27 3.34; H20 2.29 -2.42 3.22; H21 1.77 -3.72 4.34; H22 1.84 -4.03 2.58; O23 -0.03 -2.08 1.97; C24 1.30 4.04 3.30; H25 1.14 4.58 4.25; H26 2.33 3.65 3.29; H27 1.19 4.75 2.47; C28 0.26 2.93 3.17; H29 0.37 2.21 4.00; C30 -1.15 3.50 3.17; H31 -1.37 3.95 4.15; H32 -1.90 2.73 2.96; H33 -1.25 4.29 2.41; O34 0.48 2.17 1.95; C35 3.94 0.25 1.93; H36 4.10 -0.84 1.99; H37 3.76 1.59 0.96; H38 4.89 0.72 2.24; C39 2.85 0.62 2.94; H40 2.63 1.70 2.84; C41 3.29 0.34 4.38; H42 4.17 0.95 4.64; H43 2.48 0.58 5.08; H44 3.56 -0.72 4.50; O45 1.66 -0.10 2.69; Si(s) 0.93 -0.16 -0.59; Si(s) -1.87 1.38 -0.02; Ti(s) 0.79 2.32 0.10; Ti(s) 0.09 -2.50 0.09; Ti(s) 3.55 0.58 -0.53; Si(s) 3.54 3.03 -0.09"}}, "notes": ["Whatever has over nine atoms other than H is in a wider cell than the rest. Each energy is taken against its own cell's clean slab."], "run_times": ["a search for a fragment's poses with the learned potential PET-MAD (165 atoms): 5,538 s on 16 vCPUs (Intel Xeon).", "a search for a step's saddles with the learned potential PET-MAD (165 atoms): 1,369 s on 16 vCPUs (AMD EPYC).", "rev-vdW-DF2 search for a saddle and its ends in our DFT code, with the learned potential PET-MAD choosing the steps (165 atoms): 1,877 s on 16 vCPUs (AMD EPYC).", "rev-vdW-DF2 relaxation of a slab in our DFT code (120 atoms): 102 s on 16 vCPUs (AMD EPYC).", "rev-vdW-DF2 single point on a slab in our DFT code, with a search for lower electronic states, 3 runs (120 to 165 atoms): 76 to 609 s each on 16 vCPUs (AMD EPYC, Intel Xeon).", "r²SCAN+rVV10 single point on a slab in our DFT code, with a search for lower electronic states, 2 runs (120 to 165 atoms): 217 to 445 s each on 16 vCPUs (AMD EPYC, Intel Xeon).", "optB88-vdW single point on a slab in our DFT code, with a search for lower electronic states, 2 runs (120 to 165 atoms): 123 to 125 s each on 16 vCPUs (AMD EPYC).", "RPBE single point on a slab in our DFT code, with a search for lower electronic states, 2 runs (120 to 165 atoms): 166 to 221 s each on 16 vCPUs (Intel Xeon).", "searches for saddles and their ends with a learned potential, and not DFT (165 atoms): 32 s on one shared H100.", "rev-vdW-DF2 force constants of an adsorbate by finite differences in our DFT code, 8 runs (165 atoms): 1,058 to 1,506 s each on 16 vCPUs (AMD EPYC, Intel Xeon)."]}